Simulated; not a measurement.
{"step": "In–H + H in a bond of the channel → bare In + H₂, in a cell of charge +1", "site": "a dangling bond on In, backed by two As and one O", "place": "0.7 Å into the InAs from interface 2, the lower cation-terminated (001) face of InAs under Al₂O₃", "stack": "Al₂O₃ on In-terminated InAs(001)", "series": ["H that takes the H off one passivated site (at H112, a dangling bond on In, backed by two As and one O) in a stack of Al₂O₃ on In-terminated InAs(001), by that H", "the step X–H + H in a bond of the channel → bare X + H₂, in a cell of charge +1 (X is the site's own atom), at the dangling bonds in a stack of Al₂O₃ on In-terminated InAs(001)"], "model": "The clean cell has 256 atoms and is 12.2 × 12.2 Å in the plane. It repeats 16 Å of InAs and 13 Å of amorphous Al₂O₃, with no vacuum. The cell is a periodic stack of 16 Å of InAs(001), at its own r²SCAN lattice in the plane, and 13 Å of amorphous Al₂O₃, of about 3.2 g/cm³. The channel's two faces have 34 In–O and 2 In–H bonds. The film has just enough oxygen to close every shell. The learned potentials NEP89 and PET-MAD melted the film and cooled it over about 140 ps, with restraints that kept the faces' chosen bonds, the layers and a small dipole, and kept it from crystallising. It was chosen from several such quenches for a clean gap and a weak field in the channel, in r²SCAN. r²SCAN made and undid 24 defects in it, to let it settle, and relaxed its atoms and its period. A real interface has many local structures, and this is only one model.", "method": "Plane-wave PAW DFT in our DFT code, with waves that fade out about a cutoff of 510 eV and end at 561, the one k-point (¼, ¼, ¼) and 0.01 eV of Gaussian smearing. A model of springs sketched routes for this step, with its possible partners and the sides from which they meet. PET-MAD and another learned potential followed those, and proposed 2 routes. The meta-GGA r²SCAN took a single point at each one's top, and relaxed the ends of each, with all atoms free in a fixed lattice. It ran a climbing-image nudged elastic band of five inner images on 1 of them. The screened hybrid HSE06 then relaxed that route's ends and band again. The values in the double range-separated hybrid HISS are single points on HSE06's structures. A charge's periodic images are removed by this study's own solution of Komsa and Pasquarello's model for layered dielectrics. A band edge is the bulk's in the same functional, lined up by the potential in its layer. Every functional's start, top and end were solved with a search for lower electronic states. This is one step at one site of one model, and another mechanism can be lower. The energies have no vibrations, tunnelling or temperature.", "known_errors": "Against 10 measured activation energies of H₂'s reaction with dangling bonds and of the H's loss, with zero-point terms, HSE06 was 0.35 eV off on average (16% of their size). That missed our marks, but beat predicting no change between like cases. The others' mean misses were: HISS 0.36 eV (17%), r²SCAN 0.39 eV (18%). At the Si and Ge of a channel, its barriers counted from H₂ in the gas were on average 0.33 eV too low (21%), and its energies to free an H atom 0.48 eV too high (18%). Some of the measured barriers count from H₂ dissolved in the oxide, which could move that first error by 0.1 eV (6%) either way. Those are all in Si, SiGe, SiC or SiO₂, and no other material's, passivant's or step's energy was checked. This stack's HSE06 barrier for holes from InAs into amorphous Al₂O₃, as a mean over its interfaces, is 0.59 eV (22%) under the median of 2 laboratories' measurements. This stack's HSE06 barrier for electrons from the valence edge of InAs into amorphous Al₂O₃, as a mean over its interfaces, is 0.10 eV (3%) under the median of 2 laboratories' measurements. In 162 cases drawn at random, a wider search from another seed found a top over 0.1 eV lower in r²SCAN for 11, by up to 1.05 eV (65% of its barrier). In 124 cases, VASP's r²SCAN barrier on the same structures differed by 0.01 eV on average (0.9%). A site alone was relaxed once from the clean stack's structure, with no search for lower forms. ", "conventions": "The reaction energy is the end's less the start's. Each is this route's own local minimum, with the reactants or the products side by side, and their lowest form can lie well under it. Atoms keep their numbers in the clean stack, but for added ones and the site's own H, which follow those, and z runs across the layers. Each near atom is given in one periodic image, so a bond may cross the cell's edge. An IAO charge is an atom's charge in our DFT code's intrinsic atomic orbitals. This thin cell's gap is wider than the bulk's, so it can hold a carrier on atoms that it would leave in a thick layer.", "bonds_in_HSE06": {"broken": ["In5–O124", "In5–H258", "In8–H257", "As13–H258"], "formed": ["In5–As13", "H257–H258"]}, "barrier_eV": {"HSE06": 0.68, "HISS": 0.84, "r²SCAN": 0.62}, "reverse_barrier_eV": {"HSE06": 1.49, "HISS": 1.61, "r²SCAN": 1.44}, "reaction_energy_eV": {"HSE06": -0.81, "HISS": -0.76, "r²SCAN": -0.82}, "eV over the neutral dangling bond alone, H₂ in the gas and a hole at the valence edge of InAs": {"start": {"HSE06": 0.18, "HISS": -0.18}, "top": {"HSE06": 0.86, "HISS": 0.67}, "end": {"HSE06": -0.63, "HISS": -0.94}}, "agreement_of_the_functionals": {"spread_of_the_barrier": "0.22 eV, or 32% of HSE06's barrier", "all_give_the_reaction_energy_one_sign": true}, "paths": {"HSE06": {"distance_along_it_angstrom": [0.0, 1.16, 2.3, 3.27, 4.08, 5.4, 5.62], "uncorrected_energy_eV": [0.0, 0.07, 0.13, 0.68, -0.42, -0.81, -0.81], "lengths_angstrom": {"In5–As13": [3.53, 3.43, 2.65, 2.65, 2.64, 2.62, 2.62], "In5–O124": [2.34, 2.42, 2.84, 2.91, 2.95, 2.87, 2.84], "In5–H258": [2.12, 2.17, 2.65, 2.74, 2.89, 3.8, 3.89], "In8–H257": [1.69, 1.7, 1.68, 1.82, 2.31, 2.26, 2.23], "As13–H258": [1.51, 1.51, 1.52, 1.79, 2.46, 3.28, 3.32], "H257–H258": [3.87, 2.9, 2.16, 1.14, 0.76, 0.77, 0.77]}}, "r²SCAN": {"distance_along_it_angstrom": [0.0, 1.75, 2.77, 4.13, 5.08, 5.41, 5.72], "uncorrected_energy_eV": [0.0, 0.2, 0.61, -0.69, -0.8, -0.78, -0.82], "lengths_angstrom": {"In5–As13": [3.51, 2.84, 2.66, 2.63, 2.63, 2.63, 2.63], "In5–O124": [2.35, 2.73, 2.83, 2.83, 2.74, 2.76, 2.75], "In5–H258": [2.1, 2.34, 2.72, 3.28, 3.85, 3.72, 3.91], "In8–H257": [1.69, 1.69, 1.82, 2.37, 2.22, 2.18, 2.22], "As13–H258": [1.52, 1.52, 1.79, 2.89, 3.28, 3.28, 3.31], "H257–H258": [3.84, 2.28, 1.12, 0.75, 0.76, 0.76, 0.77]}}}, "hydrogen's_vibrations_in_r²SCAN": {"moving_atoms_with_all_others_held": ["H257", "H258"], "harmonic_modes_per_cm": {"start": [391, 460, 551, 589, 1913, 2157], "top": ["1240i", 403, 854, 914, 1193, 1600], "end": [383, 427, 647, 793, 932, 3963]}, "zero_point_energy_to_add_eV": {"barrier": {"H": -0.068, "D": -0.048}, "reverse_barrier": {"H": -0.135, "D": -0.096}, "reaction_energy": {"H": 0.067, "D": 0.048}}}, "rates": {"about": "Estimates as (kT/h) exp(−barrier/kT), with any zero-point term above, and with no entropy or tunnelling. They are for atoms that already lie as at that end, so the supply of a reactant isn't in them. A barrier under 0.15 eV has none, nor has a path with no top between its ends, or an end that is held or that lies over a dip. The isotope ratio is from the harmonic partition functions of the modes above. An error of 0.1 eV is a factor of 18 at 125 °C, and of 6 at 400 °C.", "forward at 125 °C": {"log10_per_second": {"HSE06": 5.2, "HISS": 3.1, "r²SCAN": 5.9}, "spread_in_decades": 2.8, "rate_over_that_with_D_for_every_moving_H": 2.3}, "forward at 400 °C": {"log10_per_second": {"HSE06": 8.6, "HISS": 7.4, "r²SCAN": 9.0}, "spread_in_decades": 1.6, "rate_over_that_with_D_for_every_moving_H": 1.8}, "reverse at 125 °C": {"log10_per_second": {"HSE06": -4.2, "HISS": -5.8, "r²SCAN": -3.6}, "spread_in_decades": 2.2, "rate_over_that_with_D_for_every_moving_H": 4.0}, "reverse at 400 °C": {"log10_per_second": {"HSE06": 3.0, "HISS": 2.1, "r²SCAN": 3.4}, "spread_in_decades": 1.3, "rate_over_that_with_D_for_every_moving_H": 2.6}}, "electrons_in_HSE06": {"gap of InAs, eV": 0.25, "start": {"iao_charges": {"H257": -0.13, "H258": -0.04, "In8": 0.58, "In5": 0.96, "As13": -0.07}}, "top": {"iao_charges": {"H257": -0.08, "H258": 0.12, "In8": 0.69, "In5": 0.81, "As13": -0.3}}, "end": {"iao_charges": {"H257": 0.07, "H258": 0.04, "In8": 0.67, "In5": 0.82, "As13": -0.27}}}, "ends_in_HSE06": {"start": [{"atom": "H257", "bonds_angstrom": {"In8": 1.692}}, {"atom": "H258", "bonds_angstrom": {"As13": 1.515, "In5": 2.117}, "bond_angles_degrees": [152.1]}, {"atom": "In8", "bonds_angstrom": {"H257": 1.692, "O103": 2.113, "As16": 2.606, "As13": 2.634}, "bond_angles_degrees": [88.9, 97.5, 108.2, 109.8, 119.2, 133.4]}, {"atom": "In5", "bonds_angstrom": {"O109": 1.97, "H258": 2.117, "O102": 2.161, "O124": 2.344, "As10": 2.581}}, {"atom": "As13", "bonds_angstrom": {"H258": 1.515, "In23": 2.613, "In8": 2.634, "In22": 2.65}, "bond_angles_degrees": [90.1, 102.0, 109.9, 111.6, 113.2, 125.7]}], "end": [{"atom": "H257", "bonds_angstrom": {"H258": 0.768}}, {"atom": "H258", "bonds_angstrom": {"H257": 0.768}}, {"atom": "In8", "bonds_angstrom": {"O103": 2.074, "As16": 2.531, "As13": 2.552}, "bond_angles_degrees": [98.3, 123.6, 128.0]}, {"atom": "In5", "bonds_angstrom": {"O109": 2.009, "O102": 2.174, "As10": 2.618, "As13": 2.622}, "bond_angles_degrees": [95.4, 97.1, 111.4, 112.5, 112.5, 124.3]}, {"atom": "As13", "bonds_angstrom": {"In8": 2.552, "In23": 2.621, "In5": 2.622, "In22": 2.639}, "bond_angles_degrees": [96.1, 106.1, 108.1, 109.9, 117.4, 119.7]}]}, "near_atoms_in_HSE06_angstrom": {"start": {"H258": [-1.56, -0.84, 1.23], "H257": [0.99, 0.47, -1.36], "As13": [-0.46, -0.02, 1.87], "In8": [0.79, 1.4, 0.04], "In5": [-2.3, -2.1, -0.3], "O109": [-0.4, -2.57, -0.51], "O138": [2.12, -1.58, -1.52], "O102": [-3.01, -0.19, -1.04], "Al139": [0.73, -2.63, -1.8], "O165": [-0.77, 0.18, -3.29], "O103": [0.0, 3.28, -0.52], "Al183": [-2.37, -0.36, -2.68], "In22": [1.07, -1.9, 2.96], "Al182": [2.91, -0.42, -2.6], "O202": [0.73, 2.64, -2.95], "In23": [-2.25, 1.4, 3.14], "Al122": [-0.7, 1.95, -3.7], "O124": [-2.42, -2.22, -2.64], "As16": [2.45, 2.62, 1.63], "O242": [3.37, 1.27, -2.37], "Al142": [0.31, -0.83, -4.3], "O218": [2.05, -0.32, -4.1], "Al248": [1.09, 4.1, -1.69], "Al160": [2.43, 2.44, -3.43], "As10": [-3.79, -3.33, 1.41], "Al233": [-3.96, -3.11, -2.85], "O106": [-3.96, -4.49, -1.68]}, "top, those over 0.1 Å from the start": {"H258": [0.0, 0.0, 0.0], "H257": [0.6, 0.33, -0.9], "As13": [-0.6, -0.22, 1.67], "In8": [1.01, 1.69, 0.24], "In5": [-2.06, -1.8, 0.13], "O109": [-0.47, -2.77, -0.59], "O138": [2.01, -1.48, -1.5], "In23": [-2.27, 1.33, 2.98], "As16": [2.64, 2.8, 1.79]}, "end, those over 0.1 Å from the start": {"H258": [0.95, 0.39, -1.17], "H257": [0.8, 1.05, -1.54], "As13": [-0.64, -0.24, 1.67], "In8": [0.71, 1.65, 0.61], "In5": [-2.03, -1.78, 0.07], "O109": [-0.46, -2.83, -0.59], "O138": [1.99, -1.45, -1.49], "In23": [-2.25, 1.31, 3.05], "As16": [2.64, 2.81, 1.76]}}, "run_times": ["r²SCAN relaxation in our DFT code (256 atoms): 126 s on 16 vCPUs (AMD EPYC).", "r²SCAN single point with a search for lower states in our DFT code, 4 runs (256 to 257 atoms): 120 to 169 s each on 32 vCPUs (AMD EPYC, Intel Xeon).", "sketches of the reaction's routes from a model of springs: 3 s on 2 vCPUs (AMD EPYC).", "searches for saddles and their ends with a learned potential, and not DFT (257 atoms): 27 s on one shared H100.", "r²SCAN single point in our DFT code, 2 runs (257 atoms): 91 to 160 s each on 16 vCPUs (AMD EPYC, Intel Xeon).", "r²SCAN relaxation of a reaction's end in our DFT code, 4 runs (257 atoms): 171 to 348 s each on 16 vCPUs (AMD EPYC, Intel Xeon).", "search of the reaction's routes with the learned potential PET-MAD (257 atoms): 863 s on 16 vCPUs (AMD EPYC).", "r²SCAN elastic band in our DFT code (257 atoms): 969 s on 32 vCPUs (AMD EPYC).", "r²SCAN relaxation of a reaction's end in our DFT code (255 atoms): 23 s on one H100.", "r²SCAN single point with a search for lower states in our DFT code (255 atoms): 17 s on one H100.", "HSE06 relaxation in our DFT code (256 atoms): 28 s on one H100.", "HSE06 single point with a search for lower states in our DFT code (256 atoms): 52 s on one H200.", "HSE06 relaxation of a reaction's end in our DFT code, 2 runs (257 atoms): 252 to 448 s each on 32 vCPUs (AMD EPYC, Intel Xeon).", "HSE06 elastic band in our DFT code (257 atoms): 161 s on one H100.", "HSE06 single point with a search for lower states in our DFT code, 3 runs (257 atoms): 1,241 to 1,382 s each on 32 vCPUs (AMD EPYC).", "HSE06 relaxation of a reaction's end in our DFT code (255 atoms): 43 s on one H100.", "HSE06 single point with a search for lower states in our DFT code (255 atoms): 65 s on one H100.", "HISS single point with a search for lower states in our DFT code, 2 runs (257 atoms): 1,005 to 2,434 s each on 32 vCPUs (AMD EPYC, Intel Xeon).", "HISS single point with a search for lower states in our DFT code (256 atoms): 79 s on one H200.", "HISS single point with a search for lower states in our DFT code, 2 runs (255 to 257 atoms): 63 to 79 s each on one H100.", "r²SCAN displacements of hydrogen in our DFT code, 3 runs (257 atoms): 522 to 948 s each on 16 vCPUs (AMD EPYC, Intel Xeon)."]}